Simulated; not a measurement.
{"formula": "LaRu", "space_group": "P6_3/mmc", "property": "Bader charges", "method": {"name": "r²SCAN, with Bader's analysis of the density", "program": "our DFT code", "known_error": "In our tests on over 100 crystals, our DFT code's and VASP's mean charges of an element differed by 0.01 e in the median, and by about 0.3 e at most, in perchlorates, where our DFT code's match a calculation with all the electrons."}, "notes": ["A Bader charge is not an oxidation state: in a salt it's usually smaller, and in an alloy it also counts how the atoms share the space.", "Our own script averages the atoms' charges, and gives any maximum of the density on a bond between two like atoms of a non-metal or metalloid to those atoms.", "Electrons between the atoms, as in an electride, count as an atom's unless the density has a maximum there."], "structure": {"cell": {"a": 4.934, "c": 4.835}, "sites": [["La", "2c", "1/3", "2/3", 0.25], ["Ru", "2a", 0, 0, 0]], "relaxed_in": "r²SCAN", "starting_structure": "a calculated one from the Open Quantum Materials Database"}, "values": {"mean_charges_e": {"La": 1.28, "Ru": -1.28}, "mean_basin_volumes_Å3": {"La": 24.2, "Ru": 26.8}}, "ground_state": {"method": "r²SCAN", "program": "our DFT code", "energy_above_hull_meV_per_atom": 0, "magnetic_order": "none"}, "run_times": {"this_property": ["Our DFT code, r²SCAN single point with Bader charges (4 atoms, 14×14×14 k-mesh): 16 s on 4 vCPUs (AMD EPYC)."]}}